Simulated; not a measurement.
{"formula": "C10H12N2O2S", "space_group": "P-1", "property": "relaxed structure and formation energy", "method": {"name": "r²SCAN+rVV10", "program": "dft", "known_error": "On molecular and organic crystals with hydrogen in our tests, none with a Hubbard U, it put 14 formation energies 0.1 eV per atom below their measured enthalpies, and made volumes 5% too small, on average. Its competing phases and elements may have used any of our builds. Put on one zero, their energies agreed within 0.13 meV per atom in nine of ten, but about one magnetic run in fifty ended in another state."}, "notes": ["The hull is built from a list of measured and predicted phases of these elements, in the same method. Most of those were relaxed by a learned potential and then loosely by DFT, which in a few left the potential's cell as it was.", "The formation energy leaves out zero-point energy, which matters with so much hydrogen, and in our tests those of compounds rich in N–H bonds lay 0.06 to 0.19 eV per atom below their measured enthalpies.", "The cohesive energy is relative to free atoms, and not to free molecules.", "An organic compound can lie far above the hull and still keep, since its bonds change only over high barriers.", "The groups are judged by their atoms' distances, and leave out bonds to metals.", "A label such as C1 counts that element's sites, in the structure's order.", "The formation energy is relative to graphite, H₂ molecules, O₂ molecules, N₂ molecules and orthorhombic S₈.", "Our list of phases has no other structure of this formula, so none was compared.", "In a crystal of molecules, the gap in r²SCAN+rVV10 was typically 35 to 45% narrower than by G₀W₀ in our tests."], "structure": {"cell": {"a": 5.62, "b": 10.112, "c": 10.141, "alpha": 109.39, "beta": 95.83, "gamma": 100.39}, "sites": [["C", "2i", 0.0195, 0.1983, 0.4748], ["C", "2i", 0.0619, 0.9467, 0.7749], ["C", "2i", 0.1216, 0.8458, 0.6596], ["C", "2i", 0.1154, 0.7578, 0.0765], ["C", "2i", 0.1421, 0.9981, 0.2456], ["C", "2i", 0.2225, 0.1418, 0.4943], ["C", "2i", 0.2846, 0.0418, 0.3794], ["C", "2i", 0.2935, 0.5073, 0.3432], ["C", "2i", 0.3433, 0.365, 0.2584], ["C", "2i", 0.403, 0.7186, 0.9063], ["H", "2i", 0.029, 0.7253, 0.4344], ["H", "2i", 0.1714, 0.9833, 0.8799], ["H", "2i", 0.1537, 0.5641, 0.9409], ["H", "2i", 0.1393, 0.488, 0.3971], ["H", "2i", 0.189, 0.2978, 0.175], ["H", "2i", 0.2808, 0.8025, 0.675], ["H", "2i", 0.245, 0.5649, 0.2742], ["H", "2i", 0.3285, 0.1748, 0.6], ["H", "2i", 0.3578, 0.9356, 0.086], ["H", "2i", 0.3876, 0.3036, 0.3242], ["H", "2i", 0.4426, -0.0032, 0.3916], ["H", "2i", 0.4532, 0.5749, 0.4229], ["O", "2i", 0.4476, 0.6047, 0.8086], ["O", "2i", 0.4915, 0.1567, 0.0676], ["N", "2i", 0.2144, 0.8989, 0.1285], ["N", "2i", 0.2156, 0.6738, 0.9698], ["S", "2i", 0.1225, 0.3221, 0.8679]], "relaxed_in": "r²SCAN+rVV10", "before_relaxation": {"source": "a measured one from the Crystallography Open Database", "space_group": "P-1", "cell": {"a": 5.787, "b": 10.218, "c": 10.501, "alpha": 109.39, "beta": 94.41, "gamma": 100.04}, "sites": [["C", "2i", 0.0104, 0.1926, 0.4607], ["C", "2i", 0.0523, 0.9493, 0.7769], ["C", "2i", 0.1166, 0.8504, 0.6668], ["C", "2i", 0.1282, 0.7585, 0.0845], ["C", "2i", 0.1423, 0.9961, 0.2437], ["C", "2i", 0.2032, 0.137, 0.4801], ["C", "2i", 0.2706, 0.0388, 0.3714], ["C", "2i", 0.3127, 0.508, 0.3361], ["C", "2i", 0.348, 0.3687, 0.2479], ["C", "2i", 0.4098, 0.7184, 0.9168], ["H", "2i", 0.034, 0.7406, 0.4662], ["H", "2i", 0.1394, 0.9784, 0.8633], ["H", "2i", 0.1721, 0.5855, 0.9531], ["H", "2i", 0.1827, 0.4942, 0.3851], ["H", "2i", 0.2058, 0.317, 0.1834], ["H", "2i", 0.248, 0.8127, 0.6797], ["H", "2i", 0.2783, 0.5624, 0.2808], ["H", "2i", 0.2892, 0.1654, 0.5668], ["H", "2i", 0.3285, 0.9293, 0.0918], ["H", "2i", 0.3828, 0.3126, 0.3027], ["H", "2i", 0.4024, 0.0016, 0.3846], ["H", "2i", 0.4543, 0.5579, 0.3997], ["O", "2i", 0.4551, 0.6053, 0.8238], ["O", "2i", 0.492, 0.1602, 0.0605], ["N", "2i", 0.2186, 0.8972, 0.1311], ["N", "2i", 0.2293, 0.6754, 0.9809], ["S", "2i", 0.0981, 0.3191, 0.8576]]}}, "values": {"formation_energy_eV_per_atom": -0.217, "energy_above_hull_meV_per_atom": 174, "cohesive_energy_eV_per_atom": 4.79, "band_gap_eV": 3.5, "gap_is_direct": false, "least_direct_gap_eV": 3.53, "density_g_per_cm3": 1.41, "volume_Å3_per_atom": 9.75, "magnetic_order": "none", "covalent_groups_of_non_metals_per_formula_unit": {"C10H12N2O2S": 1}, "dimensions_of_bonding": 0, "is_polar": false, "nearest_neighbours_Å": {"H–N": 1.02, "C–H": 1.08, "C–O": 1.22, "C–N": 1.33, "C–C": 1.39, "C–S": 1.68}, "neighbours": {"C1, C2, C3, C6 and C7": "1 H at 1.08 Å and 2 C at 1.39 Å (C–C–C 119 to 120°)", "C4": "2 N at 1.33 and 1.38 Å (117° apart) and 1 S at 1.68 Å", "C5": "2 C at 1.39 Å and 1 N at 1.43 Å", "C8": "3 H at 1.09 Å and 1 C at 1.50 Å", "C9": "2 H at 1.09 Å (108° apart), 1 O at 1.45 Å and 1 C at 1.50 Å (O–C–C 107°)", "C10": "2 O at 1.22 and 1.33 Å and 1 N at 1.37 Å", "H1, H2, H4, H5, H6, H7, H8, H10, H11 and H12": "1 C at 1.08 to 1.09 Å", "H3": "1 N at 1.03 Å, facing 1 S at 2.28 Å (N–H···S 165°)", "H9": "1 N at 1.02 Å, facing 1 O at 1.90 Å (N–H···O 133°)", "O1": "2 C at 1.33 and 1.45 Å (115° apart)", "O2": "1 C at 1.22 Å", "N1 and N2": "1 H at 1.02 to 1.03 Å and 2 C at 1.33 to 1.43 Å (C–N–C 124 to 128°)", "S": "1 C at 1.68 Å"}, "lowest_mixture_of_other_formulas": [{"formula": "(NH4)2S", "space_group": "Fm-3m", "share_of_atoms": 0.407, "formation_energy_eV_per_atom": -0.377, "structure_is_from": "OQMD"}, {"formula": "C", "share_of_atoms": 0.37}, {"formula": "H2O", "space_group": "R-3", "share_of_atoms": 0.222, "formation_energy_eV_per_atom": -1.067, "structure_is_from": "the Materials Project"}], "energy_above_that_mixture_meV_per_atom": 174}, "measured": ["Measured at an unlisted temperature: a = 5.787 Å, b = 10.218 Å, c = 10.501 Å, α = 109.39°, β = 94.41° and γ = 100.04° (Zhang et al., Acta Crystallographica E, 2003; COD 2202915). The relaxed volume is 7.7% smaller. In the measured cell, the relaxed fractional coordinates put every atom but H within 0.17 Å of its measured place, and every H within 0.38 Å. A measured place of H is often rough, above all where it was found with X-rays, which hardly see H and put it too near the atom that it is bonded to."], "notes_on_the_results": {"notes": ["DFT reaches this structure both by itself and after a learned potential has taken the relaxation's first steps. No distortion of lower symmetry was looked for, except any that an order of spins or orbitals brings, so the crystal may be unstable against one.", "Its volume ends 8% smaller than in the measured structure from which it began. The calculation leaves out thermal and zero-point expansion.", "The strongest bonds, judged by their lengths, form separate C₁₀H₁₂O₂N₂S groups, and the shortest contact between those is H–H at 2.20 Å. Between atoms other than H it is O–O at 3.03 Å.", "No moments survive from a start with parallel spins.", "The band gap is indirect, from Γ to the zone-boundary point k = (0.5, 0, 0). The least direct gap lies at the zone-boundary point k = (0.5, 0, 0). Here k is in the reciprocal axes of the conventional cell."]}, "run_times": {"relaxation_and_ground_state": ["The learned potential PET-MAD, first guess at the structure, which DFT may not use (54 atoms): 51 s on 4 vCPUs (AMD EPYC).", "r²SCAN+rVV10 single point, 2 runs (54 atoms, 20 k-points, spin-polarised): 12 to 15 s each on 16 vCPUs (AMD EPYC).", "r²SCAN+rVV10 relaxation, 5 runs (54 atoms): from 11 s (20 k-points, 2 steps) to 37 s (20 k-points, 14 steps) on 16 vCPUs (AMD EPYC), summing to 1.8 min.", "r²SCAN+rVV10 single point with band energies, 3 runs (54 atoms, 20 k-points): from 14 s (bands at 15 k-points) to 20 s (bands at 80 k-points) on 16 vCPUs (AMD EPYC), summing to 49 s.", "Together these used 53 vCPU-minutes."]}}